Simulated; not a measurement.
{"formula": "Ti2CS", "space_group": "P6_3/mmc", "property": "sound speeds, the Debye temperature, and rough estimates of the thermal conductivity", "method": {"name": "Christoffel's equation for sound, starting from the crystal as relaxed in rVV10", "program": "VASP 6.6.1", "run_in": "rVV10", "by_quantity": ["Debye temperature, longitudinal speed of sound, transverse speed of sound: rVV10, from the elastic constants"], "in_general": "The elastic constants, from strained cells in the ground state's own method, give the speeds and the Debye temperature. Cahill's model gives the conductivity of a glass, and Slack's formula a rough one for the crystal, with no scattering calculated and the anharmonicity guessed from Poisson's ratio. In our test on 51 measured crystals, with r²SCAN's elastic constants, Slack's was typically off by a factor of 2.6, either way. The ground state's own program gives the stresses. Our own scripts fit the elastic constants to them, and apply the published formulas."}, "structure": {"cell": {"a": 3.228, "c": 11.317}, "sites": [["Ti", "4f", "1/3", "2/3", 0.5986], ["C", "2a", 0, 0, 0], ["S", "2c", "1/3", "2/3", 0.25]], "relaxed_in": "rVV10", "starting_structure": "a measured one from the Crystallography Open Database"}, "values": {"longitudinal_sound_speed_of_a_polycrystal_in_km/s": 8.68, "shear_sound_speed_of_a_polycrystal_in_km/s": 5.28, "Debye_mean_of_the_sound_speeds_in_km/s": 5.83, "highest_sound_speed_in_any_direction_in_km/s": 8.95, "lowest_sound_speed_in_any_direction_in_km/s": 4.98, "acoustic_impedance_of_a_polycrystal_in_MRayl": 39.5, "Debye_temperature_from_the_elastic_constants_in_K": 742, "least_lattice_thermal_conductivity_at_300_K_by_Cahill's_model_in_W/(m_K)": 1.43, "lattice_thermal_conductivity_at_300_K_by_Slack's_formula_in_W/(m_K)": null}, "notes_on_the_results": {"notes": ["Sound, from the elastic constants by VASP's rVV10: in a polycrystal 8.68 km/s lengthwise and 5.28 in shear, from a bulk modulus of 174 GPa, a shear modulus of 127 GPa and a density of 4.55 g/cm³. Its acoustic impedance is 39.5 MRayl.", "The three waves' speeds in km/s are 8.39, 5.71 and 4.98 along a; 8.68, 5.71 and 5.71 along c. Over all directions they range from 4.98 to 8.95.", "Debye temperature: 742 K, from a mean speed of 5.83 km/s, which is over the single crystal's directions and weights the slowest waves most.", "Cahill's model gives 1.43 W/(m K) at 300 K for the conductivity that its lattice would have as a glass, which is roughly the least that it could have.", "In rVV10 it is a metal, whose electrons carry and scatter heat, so Slack's estimate is left out."]}, "run_times": {"this_calculation": ["The learned potential PET-OMat, finite-difference Hessian to precondition DFT's relaxation, 4 runs (8 atoms): 7 to 8 s each on 4 vCPUs (AMD EPYC), summing to 31 s.", "VASP, rVV10 relaxation in a fixed cell for the elastic constants, 4 runs (8 atoms, 2,646 k-points, 3 steps): 7.5 to 29 min each on 16 vCPUs, summing to 69 min.", "Together these used 18 vCPU-hours."]}}